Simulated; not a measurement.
{"formula": "La2RhPt7Ge", "space_group": "Amm2", "property": "orbital make-up of the electronic states", "method": {"name": "r²SCAN, with Löwdin's projections of the states", "program": "our DFT code", "known_error": "In our tests on 61 crystals, our DFT code and VASP agreed within 0.05 eV on a centre and 1 point on a share nine times in ten, but another choice of orbitals often changes a share by 10 to 60% of itself, and typically moves a centre by 0.1 eV, or by 0.3 for an early metal's d and 0.7 for a metal's p."}, "notes": ["Our DFT code projects the states on free atoms' orbitals, made orthogonal by Löwdin's method, and our own script averages over energy, so counts and shares are approximate.", "A shell's centre is the mean energy of the middle 80% of its filled states, over all its element's atoms, and its marks are the means around their 10% and 90% points. Its count includes its share of the bonds, so a formally empty shell has one too.", "Energies are from the Fermi level, and states are counted down to −12 eV, or −17 for La 5d, Ge 4s and Ge 4p. A shell may have gaps between its marks, so its centre is a mean and needn't be a level. Weight in a distant band can pull a mark far out, and the centre too.", "Densities of states are of both spins, and are converged to about 5%, except beside narrow peaks and in dips. Those at the Fermi level are averaged over about 0.1 eV, so beside a steep edge they take in its tail.", "The rest of the states lies in shells that aren't named, such as most elements' outer s, or in no orbital, as between the atoms. Most metals' empty p shells aren't projected on, so their neighbours' counts and shares take in part of that weight.", "The d shell of La is wide enough to take in part of the neighbours' states, so its weight in the filled states and at the Fermi level can be too high.", "The f shell of La is empty in the free atom, so its count is mixed in from other states, and its weight in the filled states and at the Fermi level depends much on the projection.", "These states are calculated without spin–orbit coupling, which would split Pt 5d."], "structure": {"cell": {"a": 4.28, "b": 17.793, "c": 5.462}, "sites": [["La", "4d", 0, 0.1219, 0], ["Rh", "2a", 0, 0, 0.4983], ["Pt", "2b", 0.5, 0, 0.1609], ["Pt", "4d", 0, 0.2022, 0.4969], ["Pt", "4e", 0.5, 0.1136, 0.4954], ["Pt", "4e", 0.5, 0.2503, 0.7442], ["Ge", "2b", 0.5, 0, 0.7304]], "relaxed_in": "r²SCAN", "starting_structure": "a calculated one, made by putting other elements into a structure from the Materials Project or the Crystallography Open Database and relaxing it with the learned potential PET-OMat"}, "values": {"filled_shells": {"La 5d": {"electrons_per_atom": 2.0, "centre_eV": -3.18, "lower_mark_eV": -6.1, "upper_mark_eV": -0.8}, "La 4f": {"electrons_per_atom": 0.2, "centre_eV": -2.14, "lower_mark_eV": -4.8, "upper_mark_eV": -0.5}, "Rh 4d": {"electrons_per_atom": 8.4, "centre_eV": -1.89, "lower_mark_eV": -4.4, "upper_mark_eV": -0.7}, "Pt 5d": {"electrons_per_atom": 8.9, "centre_eV": -3.34, "lower_mark_eV": -5.6, "upper_mark_eV": -1.1}, "Ge 4s": {"electrons_per_atom": 1.3, "centre_eV": -9.61, "lower_mark_eV": -10.5, "upper_mark_eV": -4.3}, "Ge 4p": {"electrons_per_atom": 2.8, "centre_eV": -3.97, "lower_mark_eV": -6.4, "upper_mark_eV": -1.0}}, "states_at_the_fermi_level_per_eV_per_atom": 0.43, "mean_states_per_eV_per_atom_in_ranges_from_the_fermi_level": {"−1.5 to 0 eV": 0.98, "−0.3 to 0 eV": 0.44, "0 to 0.3 eV": 0.43, "0 to 1.5 eV": 0.44}, "shares_at_the_fermi_level_percent": {"Pt 5d": 54, "Rh 4d": 12, "La 5d": 9, "Ge 4p": 5, "La 4f": 2, "Ge 4s": 1, "the rest": 17}, "states_at_the_fermi_level_per_eV_per_atom_of_its_element": {"La 5d": 0.22, "La 4f": 0.043, "Rh 4d": 0.55, "Pt 5d": 0.37, "Ge 4s": 0.035, "Ge 4p": 0.23}}, "ground_state": {"method": "r²SCAN", "program": "our DFT code", "energy_above_hull_meV_per_atom": 8, "magnetic_order": "none"}, "notes_on_the_results": {"notes": ["Within 1.5 eV of the Fermi level the density of states, per eV and atom and averaged over about 0.1 eV, is highest (1.80) at the lower end of that range. Within 1.5 eV of the Fermi level it is lowest (0.35) at +0.90 eV."]}, "run_times": {"this_property": ["Our DFT code, r²SCAN single point with density of states (11 atoms, 392 k-points, 2,535-point k-mesh for the density of states): 99 s on 16 vCPUs (AMD EPYC)."]}}